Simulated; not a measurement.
{"material": "C49-TiSi₂ on H-terminated diamond(111)", "family": "contacts to diamond", "design": {"semiconductor": "diamond", "face": "(111)", "contact": "C49-TiSi2", "termination": "H"}, "name": "C49-TiSi₂ on H-terminated diamond(111)", "semiconductor": "diamond", "semiconductor_face": "(111)", "contact": "C49-TiSi2", "contact_structure": "C49", "contact_space_group": "Cmcm", "spin": "none, so any magnetic order is left out", "terminating_element": "H", "segregated_element": null, "method": "Periodic cells of alternating semiconductor and contact, each with two interfaces and its own orientation of the contact, which takes the strain. The learned potential PET-MAD chose each cell's endings and arrangement. Our DFT code then relaxed all but the semiconductor's middle in r²SCAN (PAW, 480 eV). A barrier joins r²SCAN's Fermi level to the bulk's HSE06 band edges through the electrostatic potential in that middle, with spin–orbit coupling in the valence edge. It and the interface energy are means of the cell's two interfaces. The interface energy is against the bulk semiconductor and the strained contact, whose strain energy is the learned potential's, at the chemical potentials given, which are in the middle of any range that is left free, and against the pure element for any added atoms. That with no reservoir has each cell at the potentials that favour it least, of those that the two crystals allow. A relaxation has settled once its forces are under 0.12 eV/Å and the next step promises under 0.03 eV, or once they are under 0.35 eV/Å and two steps have gained under 0.03 eV.", "check_against_measurements": {"summary": "This method failed its comparison with measurements on such contacts. Against published hole barriers of 38 contacts on bare or terminated diamond, it was 0.62 eV off (root mean square), and 0.31 eV too high on average. The difference between two contacts or terminations was 0.66 eV off, which ties with the 0.67 eV of predicting none. Compounds and interface energies are unchecked. That comparison came before terminated faces were made to keep their order, and a rerun of most of those cases was no better. The calculated gap is 5.30 eV, against a measured 5.47 (as quoted by Baumann and Nemanich, Journal of Applied Physics 83, 2072, 1998). So these values are this method's, and aren't known to be a real contact's.", "properties": {}}, "notes": ["every interface is clean and at 0 K; the search lets the outer 3 to 4 Å of each crystal mix, which for a reactive metal can take up most or all of the contact, as that may be only 11 Å thick", "the search is short and can miss the lowest arrangement, and the barriers have no image lowering or band bending", "the k-mesh is shifted to leave out the zone's centre, so states at a band's very edge aren't sampled; a negative barrier means that the Fermi level lies in the band, and its size is rough", "VASP supplied the band edges' small steps from the k-mesh to the true extrema, and the spin–orbit shift", "each face has one terminating atom for each of its outer atoms, and the search favoured arrangements that keep that layer on it under the contact"], "caution": "Some of these results are doubtful; see the notes after them.", "electron_barrier_eV": 4.81, "hole_barrier_eV": 0.48, "hse06_band_gap_eV": 5.3, "interface_energy_J_per_m2": 0.58, "interface_energy_with_no_reservoir_J_per_m2": 0.65, "values_are": "means over the cells", "cells_without_a_result": 0, "barrier_standard_error_eV": 0.1, "barrier_standard_error_is": "from the 0.14 eV by which such a contact's cells usually scatter", "chemical_potentials_against_the_elements_eV": {"C": 0.0, "Ti": -0.83, "Si": -0.41}, "cells": [{"contact_face": "(021)", "contact_strains_percent": [-2.2, -6.3], "area_angstrom2": 49.4, "formula": "C198H18Si31Ti16", "electron_barrier_eV": 4.8, "hole_barrier_eV": 0.5, "interface_energy_J_per_m2": 0.58, "k_mesh": [4, 4, 1], "largest_force_eV_per_angstrom": 0.193, "relaxation_settled": true, "thickest_mixed_layer_angstrom": 0.0, "contact_atoms": 47, "contact_atoms_over_3.6_angstrom_from_the_semiconductors": 47, "structure_from_the_learned_potential": {"lattice_angstrom": [[-1.259, 6.541, 0.0], [-7.553, 0.0, 0.0], [-3.236, 3.062, 40.487]], "species": ["Si", "Si", "Si", "Si", "Si", "Si", "Ti", "Ti", "Ti", "Ti", "Si", "Si", "Si", "H", "H", "H", "H", "H", "H", "H", "H", "H", "C", "C", "C", "C", "C", "C", "C", "C", "C", "C", "C", "C", "C", "C", "C", "C", "C", "C", "C", "C", "C", "C", "C", "C", "C", "C", "C", "C", "C", "C", "C", "C", "C", "C", "C", "C", "C", "C", "C", "C", "C", "C", "C", "C", "C", "C", "C", "C", "C", "C", "C", "C", "C", "C", "C", "C", "C", "C", "C", "C", "C", "C", "C", "C", "C", "C", "C", "C", "C", "C", "C", "C", "C", "C", "C", "C", "C", "C", "C", "C", "C", "C", "C", "C", "C", "C", "C", "C", "C", "C", "C", "C", "C", "C", "C", "C", "C", "C", "C", "C", "C", "C", "C", "C", "C", "C", "C", "C", "C", "C", "C", "C", "C", "C", "C", "C", "C", "C", "C", "C", "C", "C", "C", "C", "C", "C", "C", "C", "C", "C", "C", "C", "C", "C", "C", "C", "C", "C", "C", "C", "C", "C", "C", "C", "C", "C", "C", "C", "C", "C", "C", "C", "C", "C", "C", "C", "C", "C", "C", "C", "C", "C", "C", "C", "C", "C", "C", "C", "C", "C", "C", "C", "C", "C", "C", "C", "C", "C", "C", "C", "C", "C", "C", "C", "C", "C", "C", "C", "C", "C", "C", "C", "C", "C", "C", "C", "C", "C", "H", "H", "H", "H", "H", "H", "H", "H", "H", "Si", "Si", "Si", "Si", "Ti", "Ti", "Ti", "Ti", "Si", "Si", "Si", "Si", "Si", "Si", "Si", "Si", "Ti", "Ti", "Ti", "Ti", "Si", "Si", "Si", "Si", "Si", "Si", "Si", "Si", "Ti", "Ti", "Ti", "Ti", "Si", "Si"], "cartesian_positions_angstrom": [[-0.725, 0.311, -17.432], [-1.388, 3.565, -17.429], [-4.096, 6.348, -16.596], [-3.402, 3.102, -16.395], [-7.146, 5.683, -16.16], [-6.506, 2.417, -16.151], [-2.01, 5.144, -15.569], [-1.383, 1.838, -15.547], [-4.475, 1.126, -15.334], [-5.116, 4.453, -15.315], [-6.862, 0.639, -14.553], [-7.526, 3.884, -14.543], [-3.828, 6.414, -14.24], [-2.518, 4.361, -11.606], [-6.295, 2.182, -11.608], [-1.263, 6.54, -11.601], [-1.252, 2.176, -11.605], [-7.551, 4.356, -11.604], [-5.044, 0.006, -11.607], [-5.037, 4.364, -11.604], [-3.775, 2.176, -11.603], [-2.522, 0.005, -11.598], [-2.518, 4.359, -10.506], [-6.293, 2.183, -10.507], [-1.258, 2.179, -10.504], [-1.261, 6.541, -10.501], [-7.554, 4.362, -10.503], [-5.036, 4.361, -10.503], [-6.298, 6.543, -10.506], [-3.777, 2.18, -10.503], [-3.778, 6.54, -10.498], [-1.26, 0.726, -10.016], [-6.296, 0.729, -10.018], [-2.516, 2.906, -10.018], [-5.035, 2.908, -10.017], [-1.26, 5.087, -10.017], [-6.295, 5.088, -10.018], [-3.775, 5.085, -10.015], [-7.553, 2.908, -10.018], [-3.779, 0.726, -10.016], [-6.296, 0.729, -8.473], [-1.258, 0.727, -8.471], [-5.036, 2.907, -8.473], [-3.778, 5.087, -8.471], [-1.258, 5.087, -8.474], [-2.518, 2.906, -8.473], [-6.295, 5.09, -8.474], [-7.554, 2.907, -8.472], [-3.777, 0.728, -8.473], [-2.518, 5.812, -7.96], [-7.554, 5.816, -7.959], [-1.259, 3.633, -7.959], [-3.776, 3.634, -7.959], [-5.037, 5.816, -7.96], [-6.296, 3.635, -7.96], [-2.519, 1.453, -7.958], [-7.555, 1.454, -7.96], [-5.036, 1.453, -7.959], [-2.518, 5.814, -6.419], [-3.777, 3.635, -6.418], [-1.258, 3.635, -6.417], [-7.552, 5.815, -6.417], [-5.035, 5.818, -6.419], [-6.293, 3.635, -6.418], [-5.035, 1.453, -6.418], [-2.519, 1.454, -6.418], [-7.552, 1.454, -6.42], [-0.001, -0.0, -5.906], [-5.035, 0.0, -5.904], [-1.259, 2.18, -5.907], [-6.294, 2.181, -5.906], [-2.518, 4.361, -5.905], [-3.777, 2.181, -5.906], [-7.552, 4.361, -5.906], [-5.035, 4.364, -5.905], [-3.775, 6.542, -5.907], [-7.554, -0.0, -4.365], [-3.777, 2.18, -4.367], [-1.259, 2.181, -4.367], [-2.518, 4.361, -4.365], [-6.292, 2.181, -4.366], [-5.036, -0.0, -4.366], [-7.552, 4.362, -4.367], [-5.034, 4.363, -4.365], [-2.518, 0.0, -4.367], [-5.035, 2.909, -3.853], [-6.294, 5.088, -3.853], [-6.294, 0.727, -3.853], [-2.518, 2.906, -3.855], [-3.776, 5.087, -3.85], [-3.778, 0.728, -3.852], [-7.553, 2.906, -3.854], [-1.258, 5.088, -3.852], [-1.259, 0.729, -3.853], [-5.036, 2.907, -2.313], [-6.294, 5.088, -2.313], [-6.294, 0.727, -2.313], [-2.518, 2.907, -2.313], [-3.777, 5.088, -2.313], [-3.777, 0.727, -2.313], [-7.553, 2.907, -2.313], [-1.259, 5.088, -2.313], [-1.259, 0.727, -2.313], [-3.777, 3.634, -1.799], [-5.036, 5.814, -1.799], [-5.036, 1.454, -1.799], [-1.259, 3.634, -1.799], [-2.518, 5.814, -1.799], [-2.518, 1.454, -1.799], [-6.294, 3.634, -1.799], [-7.553, 5.814, -1.799], [-7.553, 1.454, -1.799], [-3.777, 3.634, -0.257], [-5.036, 5.814, -0.257], [-5.036, 1.454, -0.257], [-1.259, 3.634, -0.257], [-2.518, 5.814, -0.257], [-2.518, 1.454, -0.257], [-6.294, 3.634, -0.257], [-7.553, 5.814, -0.257], [-7.553, 1.454, -0.257], [-2.518, 4.361, 0.257], [-3.777, 6.541, 0.257], [-3.777, 2.18, 0.257], [-7.553, 4.361, 0.257], [-1.259, 6.541, 0.257], [-1.259, 2.18, 0.257], [-5.036, 4.361, 0.257], [-6.294, 6.541, 0.257], [-6.294, 2.18, 0.257], [-2.518, 4.361, 1.799], [-3.777, 6.541, 1.799], [-3.777, 2.18, 1.799], [-7.553, 4.361, 1.799], [-1.259, 6.541, 1.799], [-1.259, 2.18, 1.799], [-5.036, 4.361, 1.799], [-6.294, 6.541, 1.799], [-6.294, 2.18, 1.799], [-1.259, 5.088, 2.313], [-1.259, 0.727, 2.313], [-2.518, 2.907, 2.313], [-6.294, 5.088, 2.313], [-6.294, 0.727, 2.313], [-7.553, 2.907, 2.313], [-3.777, 5.088, 2.313], [-3.777, 0.727, 2.313], [-5.036, 2.907, 2.313], [-1.258, 5.088, 3.852], [-1.258, 0.73, 3.853], [-2.517, 2.91, 3.852], [-6.292, 5.089, 3.851], [-6.295, 0.727, 3.853], [-7.554, 2.91, 3.852], [-3.778, 5.089, 3.851], [-3.776, 0.731, 3.852], [-5.034, 2.909, 3.851], [-5.036, 1.454, 4.365], [-2.518, 5.816, 4.365], [-6.294, 3.636, 4.364], [-3.776, 3.636, 4.367], [-7.552, 1.457, 4.365], [-5.036, 5.82, 4.366], [-2.518, 1.456, 4.367], [-7.551, 5.814, 4.365], [-1.258, 3.635, 4.366], [-7.553, 1.455, 5.906], [-3.776, 3.634, 5.905], [-5.035, 1.455, 5.905], [-6.295, 3.633, 5.905], [-2.517, 5.814, 5.904], [-5.035, 5.815, 5.905], [-2.518, 1.453, 5.907], [-7.554, 5.813, 5.903], [-1.26, 3.638, 5.905], [-6.294, 2.181, 6.417], [-2.52, 4.363, 6.419], [-5.035, 4.362, 6.418], [-1.26, 2.182, 6.417], [-3.775, 2.181, 6.419], [-1.258, 6.54, 6.417], [-3.776, 6.54, 6.419], [-6.295, 6.54, 6.415], [-7.553, 4.362, 6.418], [-5.037, 4.359, 7.959], [-3.776, 2.177, 7.96], [-6.295, 2.18, 7.956], [-2.518, 4.358, 7.958], [-6.296, 6.541, 7.959], [-1.261, 6.541, 7.958], [-3.777, 6.54, 7.96], [-1.26, 2.178, 7.957], [-7.555, 4.362, 7.958], [-3.778, 5.086, 8.474], [-1.259, 0.726, 8.472], [-1.261, 5.088, 8.473], [-6.297, 0.727, 8.473], [-2.518, 2.904, 8.472], [-3.777, 0.725, 8.472], [-5.035, 2.904, 8.474], [-7.555, 2.908, 8.47], [-6.296, 5.086, 8.472], [-1.259, 0.726, 10.016], [-3.778, 5.087, 10.018], [-1.258, 5.086, 10.018], [-2.52, 2.907, 10.015], [-3.777, 0.727, 10.018], [-6.295, 0.724, 10.017], [-7.553, 2.907, 10.015], [-5.036, 2.906, 10.018], [-6.292, 5.086, 10.016], [-2.518, 5.813, 10.504], [-5.038, 1.453, 10.508], [-7.553, 1.454, 10.5], [-1.26, 3.631, 10.501], [-3.778, 3.633, 10.507], [-6.294, 3.632, 10.506], [-2.518, 1.454, 10.505], [-5.036, 5.815, 10.506], [-7.551, 5.813, 10.503], [-6.297, 3.629, 11.606], [-7.546, 1.456, 11.601], [-3.778, 3.637, 11.608], [-5.039, 1.46, 11.609], [-2.518, 5.814, 11.604], [-2.525, 1.455, 11.606], [-1.255, 3.628, 11.604], [-7.544, 5.818, 11.603], [-5.039, 5.82, 11.607], [-1.158, 3.999, 14.271], [-0.525, 0.74, 14.278], [-3.805, -0.035, 14.588], [-4.433, 3.226, 14.59], [-7.44, 5.985, 15.344], [-6.81, 2.716, 15.351], [-2.981, 5.289, 15.577], [-2.352, 2.017, 15.581], [-5.41, 4.725, 16.201], [-4.783, 1.454, 16.206], [-0.916, 4.056, 16.615], [-0.283, 0.784, 16.62], [-2.39, 0.293, 17.463], [-3.02, 3.564, 17.462], [-6.587, 6.178, 17.839], [-5.958, 2.909, 17.841], [-1.454, 5.634, 18.536], [-0.824, 2.366, 18.536], [-3.962, 1.647, 18.802], [-4.591, 4.918, 18.802], [-6.378, 1.1, 19.487], [-7.008, 4.374, 19.489], [-1.82, 0.44, 19.817], [-2.455, 3.709, 19.817], [-5.172, 6.488, 20.711], [-4.549, 3.218, 20.716], [-8.165, 5.829, 21.064], [-7.532, 2.558, 21.059], [-3.031, 5.282, 21.726], [-2.399, 2.007, 21.726], [-5.531, 1.279, 22.008], [-6.164, 4.579, 22.013], [-0.401, 0.752, 22.708], [-1.034, 4.02, 22.698]]}, "structure_relaxed_in_r2scan": {"lattice_angstrom": [[-1.259, 6.541, 0.0], [-7.553, 0.0, 0.0], [-3.293, 3.059, 40.564]], "species": ["Si", "Si", "Si", "Si", "Si", "Si", "Ti", "Ti", "Ti", "Ti", "Si", "Si", "Si", "H", "H", "H", "H", "H", "H", "H", "H", "H", "C", "C", "C", "C", "C", "C", "C", "C", "C", "C", "C", "C", "C", "C", "C", "C", "C", "C", "C", "C", "C", "C", "C", "C", "C", "C", "C", "C", "C", "C", "C", "C", "C", "C", "C", "C", "C", "C", "C", "C", "C", "C", "C", "C", "C", "C", "C", "C", "C", "C", "C", "C", "C", "C", "C", "C", "C", "C", "C", "C", "C", "C", "C", "C", "C", "C", "C", "C", "C", "C", "C", "C", "C", "C", "C", "C", "C", "C", "C", "C", "C", "C", "C", "C", "C", "C", "C", "C", "C", "C", "C", "C", "C", "C", "C", "C", "C", "C", "C", "C", "C", "C", "C", "C", "C", "C", "C", "C", "C", "C", "C", "C", "C", "C", "C", "C", "C", "C", "C", "C", "C", "C", "C", "C", "C", "C", "C", "C", "C", "C", "C", "C", "C", "C", "C", "C", "C", "C", "C", "C", "C", "C", "C", "C", "C", "C", "C", "C", "C", "C", "C", "C", "C", "C", "C", "C", "C", "C", "C", "C", "C", "C", "C", "C", "C", "C", "C", "C", "C", "C", "C", "C", "C", "C", "C", "C", "C", "C", "C", "C", "C", "C", "C", "C", "C", "C", "C", "C", "C", "C", "C", "C", "C", "C", "C", "C", "C", "C", "H", "H", "H", "H", "H", "H", "H", "H", "H", "Si", "Si", "Si", "Si", "Ti", "Ti", "Ti", "Ti", "Si", "Si", "Si", "Si", "Si", "Si", "Si", "Si", "Ti", "Ti", "Ti", "Ti", "Si", "Si", "Si", "Si", "Si", "Si", "Si", "Si", "Ti", "Ti", "Ti", "Ti", "Si", "Si"], "cartesian_positions_angstrom": [[-0.696, 0.306, -17.464], [-1.37, 3.558, -17.47], [-4.074, 6.353, -16.623], [-3.433, 3.089, -16.474], [-7.181, 5.673, -16.179], [-6.506, 2.41, -16.207], [-2.018, 5.109, -15.608], [-1.398, 1.854, -15.59], [-4.476, 1.084, -15.358], [-5.132, 4.475, -15.349], [-6.879, 0.676, -14.585], [-7.504, 3.851, -14.583], [-3.789, 6.404, -14.264], [-2.515, 4.369, -11.612], [-6.298, 2.18, -11.613], [-1.254, 6.543, -11.61], [-1.261, 2.184, -11.609], [-7.552, 4.361, -11.611], [-5.03, 0.004, -11.61], [-5.036, 4.362, -11.605], [-3.777, 2.18, -11.612], [-2.513, 0.005, -11.606], [-2.515, 4.366, -10.51], [-6.298, 2.181, -10.51], [-1.263, 2.184, -10.506], [-1.253, 6.544, -10.507], [-7.553, 4.361, -10.509], [-5.035, 4.362, -10.502], [-6.289, 6.542, -10.507], [-3.778, 2.183, -10.508], [-3.77, 6.546, -10.501], [-1.251, 0.731, -10.019], [-6.288, 0.728, -10.02], [-2.521, 2.913, -10.022], [-5.039, 2.906, -10.023], [-1.256, 5.09, -10.021], [-6.296, 5.088, -10.021], [-3.775, 5.091, -10.021], [-7.556, 2.909, -10.02], [-3.772, 0.73, -10.021], [-6.286, 0.728, -8.473], [-1.256, 0.73, -8.472], [-5.038, 2.909, -8.475], [-3.773, 5.087, -8.473], [-1.26, 5.089, -8.474], [-2.52, 2.911, -8.474], [-6.293, 5.091, -8.474], [-7.556, 2.907, -8.474], [-3.773, 0.727, -8.475], [-2.516, 5.818, -7.96], [-7.553, 5.815, -7.963], [-1.26, 3.636, -7.962], [-3.78, 3.634, -7.96], [-5.032, 5.815, -7.962], [-6.298, 3.636, -7.964], [-2.517, 1.457, -7.962], [-7.547, 1.454, -7.964], [-5.028, 1.456, -7.961], [-2.518, 5.816, -6.418], [-3.777, 3.636, -6.418], [-1.262, 3.636, -6.418], [-7.554, 5.817, -6.42], [-5.034, 5.813, -6.419], [-6.298, 3.634, -6.42], [-5.032, 1.454, -6.419], [-2.513, 1.454, -6.419], [-7.548, 1.455, -6.421], [-0.001, 0.003, -5.907], [-5.035, 0.0, -5.906], [-1.253, 2.181, -5.905], [-6.29, 2.182, -5.907], [-2.519, 4.364, -5.905], [-3.773, 2.181, -5.908], [-7.555, 4.363, -5.908], [-5.038, 4.359, -5.906], [-3.776, 6.542, -5.907], [-7.554, 0.002, -4.367], [-3.774, 2.179, -4.367], [-1.257, 2.182, -4.364], [-2.518, 4.362, -4.364], [-6.292, 2.18, -4.367], [-5.036, -0.0, -4.364], [-7.554, 4.36, -4.367], [-5.038, 4.36, -4.366], [-2.517, -0.001, -4.366], [-5.033, 2.907, -3.854], [-6.296, 5.087, -3.852], [-6.295, 0.727, -3.853], [-2.516, 2.908, -3.853], [-3.779, 5.086, -3.853], [-3.775, 0.726, -3.852], [-7.55, 2.907, -3.852], [-1.258, 5.09, -3.853], [-1.259, 0.728, -3.853], [-5.036, 2.907, -2.313], [-6.294, 5.088, -2.313], [-6.294, 0.727, -2.313], [-2.518, 2.907, -2.313], [-3.777, 5.088, -2.313], [-3.777, 0.727, -2.313], [-7.553, 2.907, -2.313], [-1.259, 5.088, -2.313], [-1.259, 0.727, -2.313], [-3.777, 3.634, -1.799], [-5.036, 5.814, -1.799], [-5.036, 1.454, -1.799], [-1.259, 3.634, -1.799], [-2.518, 5.814, -1.799], [-2.518, 1.454, -1.799], [-6.294, 3.634, -1.799], [-7.553, 5.814, -1.799], [-7.553, 1.454, -1.799], [-3.777, 3.634, -0.257], [-5.036, 5.814, -0.257], [-5.036, 1.454, -0.257], [-1.259, 3.634, -0.257], [-2.518, 5.814, -0.257], [-2.518, 1.454, -0.257], [-6.294, 3.634, -0.257], [-7.553, 5.814, -0.257], [-7.553, 1.454, -0.257], [-2.518, 4.361, 0.257], [-3.777, 6.541, 0.257], [-3.777, 2.18, 0.257], [-7.553, 4.361, 0.257], [-1.259, 6.541, 0.257], [-1.259, 2.18, 0.257], [-5.036, 4.361, 0.257], [-6.294, 6.541, 0.257], [-6.294, 2.18, 0.257], [-2.518, 4.361, 1.799], [-3.777, 6.541, 1.799], [-3.777, 2.18, 1.799], [-7.553, 4.361, 1.799], [-1.259, 6.541, 1.799], [-1.259, 2.18, 1.799], [-5.036, 4.361, 1.799], [-6.294, 6.541, 1.799], [-6.294, 2.18, 1.799], [-1.259, 5.088, 2.313], [-1.259, 0.727, 2.313], [-2.518, 2.907, 2.313], [-6.294, 5.088, 2.313], [-6.294, 0.727, 2.313], [-7.553, 2.907, 2.313], [-3.777, 5.088, 2.313], [-3.777, 0.727, 2.313], [-5.036, 2.907, 2.313], [-1.26, 5.086, 3.852], [-1.259, 0.726, 3.853], [-2.519, 2.906, 3.851], [-6.292, 5.084, 3.853], [-6.295, 0.724, 3.851], [-7.555, 2.906, 3.852], [-3.779, 5.088, 3.85], [-3.777, 0.726, 3.855], [-5.036, 2.906, 3.851], [-5.037, 1.453, 4.364], [-2.519, 5.813, 4.364], [-6.295, 3.631, 4.366], [-3.778, 3.634, 4.364], [-7.552, 1.452, 4.364], [-5.036, 5.813, 4.367], [-2.518, 1.453, 4.367], [-7.553, 5.812, 4.365], [-1.26, 3.633, 4.369], [-7.556, 1.453, 5.905], [-3.78, 3.631, 5.905], [-5.037, 1.452, 5.905], [-6.297, 3.632, 5.906], [-2.52, 5.812, 5.905], [-5.037, 5.813, 5.907], [-2.516, 1.448, 5.907], [-7.554, 5.808, 5.906], [-1.263, 3.632, 5.911], [-6.296, 2.178, 6.417], [-2.523, 4.36, 6.422], [-5.038, 4.359, 6.419], [-1.261, 2.178, 6.42], [-3.775, 2.176, 6.417], [-1.259, 6.538, 6.418], [-3.778, 6.538, 6.423], [-6.296, 6.538, 6.418], [-7.555, 4.357, 6.422], [-5.038, 4.358, 7.962], [-3.776, 2.176, 7.961], [-6.295, 2.18, 7.959], [-2.521, 4.358, 7.964], [-6.296, 6.541, 7.961], [-1.259, 6.542, 7.961], [-3.778, 6.538, 7.965], [-1.258, 2.18, 7.96], [-7.555, 4.359, 7.963], [-3.78, 5.085, 8.475], [-1.26, 0.727, 8.473], [-1.261, 5.088, 8.473], [-6.295, 0.727, 8.475], [-2.517, 2.903, 8.474], [-3.778, 0.724, 8.476], [-5.035, 2.904, 8.475], [-7.554, 2.905, 8.475], [-6.296, 5.086, 8.474], [-1.262, 0.723, 10.021], [-3.778, 5.086, 10.02], [-1.261, 5.083, 10.02], [-2.52, 2.907, 10.021], [-3.776, 0.723, 10.023], [-6.296, 0.724, 10.02], [-7.554, 2.904, 10.02], [-5.038, 2.905, 10.022], [-6.297, 5.085, 10.021], [-2.519, 5.81, 10.508], [-5.037, 1.451, 10.508], [-7.555, 1.45, 10.504], [-1.259, 3.63, 10.508], [-3.779, 3.633, 10.51], [-6.297, 3.631, 10.511], [-2.519, 1.453, 10.506], [-5.036, 5.81, 10.508], [-7.556, 5.812, 10.508], [-6.295, 3.631, 11.612], [-7.554, 1.453, 11.607], [-3.782, 3.628, 11.613], [-5.036, 1.452, 11.61], [-2.517, 5.81, 11.612], [-2.52, 1.452, 11.608], [-1.259, 3.629, 11.613], [-7.554, 5.811, 11.61], [-5.041, 5.813, 11.61], [-1.155, 4.007, 14.314], [-0.522, 0.739, 14.321], [-3.763, -0.026, 14.584], [-4.392, 3.254, 14.586], [-7.42, 5.989, 15.34], [-6.791, 2.719, 15.342], [-2.932, 5.307, 15.633], [-2.302, 2.036, 15.624], [-5.376, 4.74, 16.205], [-4.745, 1.47, 16.194], [-0.89, 4.061, 16.647], [-0.261, 0.788, 16.652], [-2.4, 0.303, 17.477], [-3.027, 3.568, 17.477], [-6.578, 6.192, 17.846], [-5.944, 2.918, 17.85], [-1.476, 5.632, 18.546], [-0.845, 2.365, 18.544], [-3.962, 1.658, 18.852], [-4.591, 4.93, 18.847], [-6.378, 1.105, 19.504], [-7.007, 4.377, 19.503], [-1.851, 0.436, 19.827], [-2.481, 3.704, 19.829], [-5.193, 6.493, 20.75], [-4.566, 3.225, 20.761], [-8.206, 5.828, 21.091], [-7.57, 2.557, 21.083], [-3.07, 5.276, 21.738], [-2.446, 1.998, 21.743], [-5.551, 1.288, 22.062], [-6.188, 4.577, 22.06], [-0.454, 0.746, 22.736], [-1.079, 4.004, 22.726]]}}, {"contact_face": "(021)", "contact_strains_percent": [-2.2, -6.3], "area_angstrom2": 49.4, "formula": "C180H18Si31Ti16", "electron_barrier_eV": 4.83, "hole_barrier_eV": 0.47, "interface_energy_J_per_m2": 0.58, "rough_electron_barriers_at_the_semiconductors_upper_and_lower_faces_from_the_field_in_its_middle_eV": [4.9, 4.76], "k_mesh": [4, 4, 1], "largest_force_eV_per_angstrom": 0.241, "relaxation_settled": true, "thickest_mixed_layer_angstrom": 0.0, "contact_atoms": 47, "contact_atoms_over_3.6_angstrom_from_the_semiconductors": 47, "structure_from_the_learned_potential": {"lattice_angstrom": [[-1.259, 6.541, 0.0], [-7.553, 0.0, 0.0], [1.307, -2.105, 38.443]], "species": ["Si", "Si", "Si", "Si", "Si", "Si", "Ti", "Ti", "Ti", "Ti", "Si", "Si", "Si", "H", "H", "H", "H", "H", "H", "H", "H", "H", "C", "C", "C", "C", "C", "C", "C", "C", "C", "C", "C", "C", "C", "C", "C", "C", "C", "C", "C", "C", "C", "C", "C", "C", "C", "C", "C", "C", "C", "C", "C", "C", "C", "C", "C", "C", "C", "C", "C", "C", "C", "C", "C", "C", "C", "C", "C", "C", "C", "C", "C", "C", "C", "C", "C", "C", "C", "C", "C", "C", "C", "C", "C", "C", "C", "C", "C", "C", "C", "C", "C", "C", "C", "C", "C", "C", "C", "C", "C", "C", "C", "C", "C", "C", "C", "C", "C", "C", "C", "C", "C", "C", "C", "C", "C", "C", "C", "C", "C", "C", "C", "C", "C", "C", "C", "C", "C", "C", "C", "C", "C", "C", "C", "C", "C", "C", "C", "C", "C", "C", "C", "C", "C", "C", "C", "C", "C", "C", "C", "C", "C", "C", "C", "C", "C", "C", "C", "C", "C", "C", "C", "C", "C", "C", "C", "C", "C", "C", "C", "C", "C", "C", "C", "C", "C", "C", "C", "C", "C", "C", "C", "C", "C", "C", "C", "C", "C", "C", "C", "C", "C", "C", "C", "C", "C", "C", "C", "C", "C", "C", "H", "H", "H", "H", "H", "H", "H", "H", "H", "Si", "Si", "Si", "Si", "Ti", "Ti", "Ti", "Ti", "Si", "Si", "Si", "Si", "Si", "Si", "Si", "Si", "Ti", "Ti", "Ti", "Ti", "Si", "Si", "Si", "Si", "Si", "Si", "Si", "Si", "Ti", "Ti", "Ti", "Ti", "Si", "Si"], "cartesian_positions_angstrom": [[-8.114, 6.333, -17.445], [-7.451, 3.076, -17.443], [-4.741, 0.297, -16.608], [-5.436, 3.539, -16.407], [-1.692, 0.962, -16.171], [-2.334, 4.228, -16.164], [-6.827, 1.498, -15.582], [-7.455, 4.802, -15.563], [-4.362, 5.52, -15.345], [-3.719, 2.192, -15.325], [-1.975, 6.004, -14.563], [-1.313, 2.764, -14.553], [-5.011, 0.231, -14.251], [-3.775, 6.544, -11.602], [-6.291, 2.18, -11.605], [-7.553, 4.363, -11.609], [-2.507, 4.358, -11.607], [-3.762, 2.179, -11.607], [-5.034, 4.366, -11.6], [-1.26, 2.183, -11.604], [-0.004, -0.002, -11.592], [-5.026, 0.006, -11.594], [-3.776, 6.545, -10.501], [-6.292, 2.18, -10.504], [-7.552, 4.362, -10.508], [-2.515, 4.36, -10.506], [-3.772, 2.182, -10.507], [-7.55, 0.003, -10.492], [-5.03, 4.361, -10.5], [-1.258, 2.18, -10.503], [-5.033, 0.003, -10.494], [-3.771, 5.091, -10.019], [-3.774, 0.73, -10.019], [-1.258, 0.728, -10.016], [-2.515, 2.909, -10.02], [-7.552, 2.908, -10.02], [-1.258, 5.088, -10.019], [-5.032, 2.905, -10.02], [-6.291, 0.728, -10.014], [-6.292, 5.087, -10.022], [-3.776, 5.087, -8.477], [-7.555, 2.907, -8.477], [-1.259, 0.724, -8.472], [-1.257, 5.088, -8.475], [-3.776, 0.729, -8.476], [-6.291, 0.731, -8.474], [-6.293, 5.088, -8.479], [-5.032, 2.907, -8.476], [-2.517, 2.91, -8.478], [-3.775, 3.635, -7.962], [-5.035, 5.815, -7.963], [-7.551, 5.818, -7.963], [-7.552, 1.453, -7.963], [-6.293, 3.633, -7.963], [-2.517, 5.812, -7.962], [-1.26, 3.636, -7.962], [-5.034, 1.454, -7.96], [-2.518, 1.457, -7.965], [-5.032, 5.818, -6.422], [-3.772, 3.635, -6.422], [-7.557, 1.453, -6.421], [-1.261, 3.633, -6.421], [-7.556, 5.817, -6.418], [-6.297, 3.631, -6.421], [-5.034, 1.457, -6.419], [-2.516, 1.456, -6.422], [-2.517, 5.813, -6.422], [-2.516, 4.364, -5.906], [-6.293, 6.544, -5.907], [-0.005, 0.002, -5.906], [-1.259, 2.181, -5.905], [-3.776, 2.182, -5.909], [-6.297, 2.178, -5.909], [-7.555, 4.36, -5.909], [-5.035, 4.361, -5.91], [-3.773, 6.543, -5.91], [-2.518, 4.359, -4.368], [-0.001, 0.0, -4.365], [-5.041, -0.0, -4.365], [-6.298, 2.178, -4.368], [-5.039, 4.359, -4.364], [-3.777, 6.542, -4.368], [-1.261, 2.181, -4.366], [-7.558, 4.36, -4.369], [-3.775, 2.183, -4.37], [-5.038, 2.903, -3.855], [-6.3, 5.088, -3.852], [-6.298, 0.727, -3.853], [-2.519, 2.908, -3.85], [-3.776, 5.087, -3.855], [-3.779, 0.728, -3.858], [-7.555, 2.907, -3.852], [-1.261, 5.088, -3.853], [-1.26, 0.727, -3.854], [-5.036, 2.907, -2.313], [-6.294, 5.088, -2.313], [-6.294, 0.727, -2.313], [-2.518, 2.907, -2.313], [-3.777, 5.088, -2.313], [-3.777, 0.727, -2.313], [-7.553, 2.907, -2.313], [-1.259, 5.088, -2.313], [-1.259, 0.727, -2.313], [-3.777, 3.634, -1.799], [-5.036, 5.814, -1.799], [-5.036, 1.454, -1.799], [-1.259, 3.634, -1.799], [-2.518, 5.814, -1.799], [-2.518, 1.454, -1.799], [-6.294, 3.634, -1.799], [-7.553, 5.814, -1.799], [-7.553, 1.454, -1.799], [-3.777, 3.634, -0.257], [-5.036, 5.814, -0.257], [-5.036, 1.454, -0.257], [-1.259, 3.634, -0.257], [-2.518, 5.814, -0.257], [-2.518, 1.454, -0.257], [-6.294, 3.634, -0.257], [-7.553, 5.814, -0.257], [-7.553, 1.454, -0.257], [-2.518, 4.361, 0.257], [-3.777, 6.541, 0.257], [-3.777, 2.18, 0.257], [-7.553, 4.361, 0.257], [-1.259, 6.541, 0.257], [-1.259, 2.18, 0.257], [-5.036, 4.361, 0.257], [-6.294, 6.541, 0.257], [-6.294, 2.18, 0.257], [-2.518, 4.361, 1.799], [-3.777, 6.541, 1.799], [-3.777, 2.18, 1.799], [-7.553, 4.361, 1.799], [-1.259, 6.541, 1.799], [-1.259, 2.18, 1.799], [-5.036, 4.361, 1.799], [-6.294, 6.541, 1.799], [-6.294, 2.18, 1.799], [-1.259, 5.088, 2.313], [-1.259, 0.727, 2.313], [-2.518, 2.907, 2.313], [-6.294, 5.088, 2.313], [-6.294, 0.727, 2.313], [-7.553, 2.907, 2.313], [-3.777, 5.088, 2.313], [-3.777, 0.727, 2.313], [-5.036, 2.907, 2.313], [-1.258, 5.088, 3.853], [-1.264, 0.731, 3.85], [-2.519, 2.906, 3.855], [-6.297, 5.086, 3.855], [-6.299, 0.732, 3.853], [-7.555, 2.906, 3.853], [-3.778, 5.085, 3.852], [-3.777, 0.731, 3.854], [-5.038, 2.908, 3.85], [-5.038, 1.456, 4.364], [-6.295, 3.63, 4.363], [-5.036, 5.816, 4.368], [-1.26, 3.633, 4.365], [-7.559, 1.454, 4.363], [-2.518, 1.454, 4.369], [-3.78, 3.63, 4.361], [-7.554, 5.821, 4.366], [-2.519, 5.818, 4.365], [-1.258, 3.633, 5.906], [-7.555, 1.453, 5.899], [-5.041, 1.45, 5.905], [-6.296, 3.63, 5.904], [-5.036, 5.816, 5.909], [-3.781, 3.631, 5.904], [-2.519, 1.451, 5.907], [-7.557, 5.813, 5.909], [-2.517, 5.817, 5.908], [-1.259, 2.178, 6.419], [-3.78, 2.175, 6.422], [-5.04, 4.362, 6.425], [-7.552, 4.358, 6.423], [-8.814, 6.546, 6.426], [-6.295, 6.539, 6.423], [-6.298, 2.177, 6.425], [-3.777, 6.54, 6.424], [-2.52, 4.36, 6.42], [-1.266, 2.179, 7.964], [-5.04, 4.363, 7.972], [-7.554, 4.358, 7.966], [-5.036, 0.003, 7.967], [-3.778, 2.178, 7.968], [-7.555, 0.002, 7.972], [-3.778, 6.542, 7.968], [-6.297, 2.177, 7.972], [-2.52, 4.362, 7.968], [-6.3, 5.092, 8.45], [-1.259, 5.087, 8.454], [-1.262, 0.728, 8.452], [-3.779, 0.725, 8.456], [-5.038, 2.906, 8.455], [-3.779, 5.088, 8.451], [-7.56, 2.903, 8.448], [-6.294, 0.723, 8.457], [-2.52, 2.909, 8.448], [-6.289, 5.092, 9.55], [-1.265, 5.091, 9.554], [-3.78, 0.731, 9.556], [-1.26, 0.734, 9.554], [-5.036, 2.909, 9.556], [-3.782, 5.085, 9.55], [-6.294, 0.727, 9.557], [-7.554, 2.896, 9.549], [-2.522, 2.91, 9.548], [-1.434, 0.329, 12.217], [-2.068, 3.587, 12.222], [-6.338, 4.362, 12.532], [-5.709, 1.1, 12.532], [-3.96, 4.882, 13.29], [-3.331, 1.609, 13.297], [-7.789, 2.307, 13.52], [-8.419, 5.576, 13.516], [-5.36, 2.871, 14.148], [-5.991, 6.141, 14.144], [-1.674, 0.27, 14.559], [-2.307, 3.542, 14.561], [-7.121, 0.764, 15.403], [-7.752, 4.036, 15.403], [-4.185, 1.419, 15.783], [-4.813, 4.691, 15.783], [-1.763, 1.963, 16.476], [-2.392, 5.233, 16.477], [-6.808, 5.95, 16.745], [-6.179, 2.68, 16.744], [-3.134, -0.043, 17.43], [-3.763, 3.224, 17.432], [-7.691, 0.619, 17.759], [-8.315, 3.89, 17.759], [-5.598, 1.112, 18.653], [-6.221, 4.382, 18.658], [-2.605, 1.771, 19.006], [-3.239, 5.042, 19.002], [-7.737, 2.317, 19.67], [-8.369, 5.592, 19.668], [-3.978, -0.222, 19.951], [-4.603, 3.02, 19.957], [-1.555, 0.306, 20.651], [-2.181, 3.58, 20.642]]}, "structure_relaxed_in_r2scan": {"lattice_angstrom": [[-1.259, 6.541, 0.0], [-7.553, 0.0, 0.0], [1.351, -2.104, 38.532]], "species": ["Si", "Si", "Si", "Si", "Si", "Si", "Ti", "Ti", "Ti", "Ti", "Si", "Si", "Si", "H", "H", "H", "H", "H", "H", "H", "H", "H", "C", "C", "C", "C", "C", "C", "C", "C", "C", "C", "C", "C", "C", "C", "C", "C", "C", "C", "C", "C", "C", "C", "C", "C", "C", "C", "C", "C", "C", "C", "C", "C", "C", "C", "C", "C", "C", "C", "C", "C", "C", "C", "C", "C", "C", "C", "C", "C", "C", "C", "C", "C", "C", "C", "C", "C", "C", "C", "C", "C", "C", "C", "C", "C", "C", "C", "C", "C", "C", "C", "C", "C", "C", "C", "C", "C", "C", "C", "C", "C", "C", "C", "C", "C", "C", "C", "C", "C", "C", "C", "C", "C", "C", "C", "C", "C", "C", "C", "C", "C", "C", "C", "C", "C", "C", "C", "C", "C", "C", "C", "C", "C", "C", "C", "C", "C", "C", "C", "C", "C", "C", "C", "C", "C", "C", "C", "C", "C", "C", "C", "C", "C", "C", "C", "C", "C", "C", "C", "C", "C", "C", "C", "C", "C", "C", "C", "C", "C", "C", "C", "C", "C", "C", "C", "C", "C", "C", "C", "C", "C", "C", "C", "C", "C", "C", "C", "C", "C", "C", "C", "C", "C", "C", "C", "C", "C", "C", "C", "C", "C", "H", "H", "H", "H", "H", "H", "H", "H", "H", "Si", "Si", "Si", "Si", "Ti", "Ti", "Ti", "Ti", "Si", "Si", "Si", "Si", "Si", "Si", "Si", "Si", "Ti", "Ti", "Ti", "Ti", "Si", "Si", "Si", "Si", "Si", "Si", "Si", "Si", "Ti", "Ti", "Ti", "Ti", "Si", "Si"], "cartesian_positions_angstrom": [[-8.138, 6.339, -17.479], [-7.464, 3.087, -17.485], [-4.765, 0.292, -16.638], [-5.406, 3.555, -16.49], [-1.657, 0.972, -16.195], [-2.333, 4.236, -16.223], [-6.821, 1.536, -15.622], [-7.44, 4.79, -15.605], [-4.363, 5.561, -15.374], [-3.707, 2.17, -15.365], [-1.96, 5.969, -14.603], [-1.334, 2.794, -14.598], [-5.05, 0.241, -14.28], [-3.771, 6.546, -11.61], [-6.292, 2.182, -11.614], [-7.558, 4.365, -11.609], [-2.511, 4.36, -11.605], [-3.767, 2.175, -11.608], [-5.031, 4.367, -11.613], [-1.264, 2.181, -11.606], [-0.007, 0.002, -11.61], [-5.026, 0.01, -11.606], [-3.775, 6.544, -10.508], [-6.292, 2.182, -10.512], [-7.552, 4.365, -10.507], [-2.516, 4.364, -10.504], [-3.774, 2.179, -10.506], [-7.551, 0.006, -10.508], [-5.033, 4.363, -10.51], [-1.259, 2.182, -10.505], [-5.033, 0.005, -10.503], [-3.775, 5.091, -10.022], [-3.774, 0.726, -10.019], [-1.258, 0.728, -10.021], [-2.518, 2.91, -10.022], [-7.551, 2.909, -10.022], [-1.257, 5.094, -10.021], [-5.032, 2.908, -10.024], [-6.292, 0.729, -10.023], [-6.291, 5.092, -10.022], [-3.774, 5.088, -8.476], [-7.555, 2.908, -8.476], [-1.261, 0.728, -8.474], [-1.262, 5.088, -8.475], [-3.773, 0.73, -8.473], [-6.295, 0.733, -8.48], [-6.293, 5.088, -8.478], [-5.033, 2.91, -8.479], [-2.518, 2.91, -8.475], [-3.776, 3.636, -7.963], [-5.034, 5.815, -7.964], [-7.553, 5.819, -7.968], [-7.554, 1.454, -7.96], [-6.294, 3.634, -7.962], [-2.517, 5.818, -7.961], [-1.259, 3.635, -7.961], [-5.036, 1.455, -7.965], [-2.516, 1.459, -7.96], [-5.037, 5.818, -6.422], [-3.777, 3.636, -6.422], [-7.554, 1.453, -6.418], [-1.26, 3.635, -6.42], [-7.554, 5.816, -6.424], [-6.297, 3.634, -6.42], [-5.036, 1.458, -6.423], [-2.519, 1.455, -6.419], [-2.519, 5.813, -6.421], [-2.519, 4.361, -5.906], [-6.295, 6.546, -5.907], [-0.001, -0.001, -5.908], [-1.259, 2.181, -5.906], [-3.778, 2.182, -5.908], [-6.295, 2.181, -5.905], [-7.554, 4.363, -5.907], [-5.037, 4.363, -5.907], [-3.777, 6.541, -5.907], [-2.516, 4.361, -4.367], [0.001, -0.001, -4.367], [-5.036, 0.004, -4.366], [-6.294, 2.18, -4.364], [-5.036, 4.362, -4.364], [-3.776, 6.543, -4.367], [-1.258, 2.183, -4.364], [-7.552, 4.363, -4.366], [-3.777, 2.182, -4.368], [-5.034, 2.908, -3.854], [-6.295, 5.093, -3.853], [-6.295, 0.726, -3.853], [-2.52, 2.908, -3.852], [-3.775, 5.089, -3.854], [-3.775, 0.729, -3.855], [-7.553, 2.91, -3.852], [-1.258, 5.088, -3.852], [-1.258, 0.726, -3.854], [-5.036, 2.907, -2.313], [-6.294, 5.088, -2.313], [-6.294, 0.727, -2.313], [-2.518, 2.907, -2.313], [-3.777, 5.088, -2.313], [-3.777, 0.727, -2.313], [-7.553, 2.907, -2.313], [-1.259, 5.088, -2.313], [-1.259, 0.727, -2.313], [-3.777, 3.634, -1.799], [-5.036, 5.814, -1.799], [-5.036, 1.454, -1.799], [-1.259, 3.634, -1.799], [-2.518, 5.814, -1.799], [-2.518, 1.454, -1.799], [-6.294, 3.634, -1.799], [-7.553, 5.814, -1.799], [-7.553, 1.454, -1.799], [-3.777, 3.634, -0.257], [-5.036, 5.814, -0.257], [-5.036, 1.454, -0.257], [-1.259, 3.634, -0.257], [-2.518, 5.814, -0.257], [-2.518, 1.454, -0.257], [-6.294, 3.634, -0.257], [-7.553, 5.814, -0.257], [-7.553, 1.454, -0.257], [-2.518, 4.361, 0.257], [-3.777, 6.541, 0.257], [-3.777, 2.18, 0.257], [-7.553, 4.361, 0.257], [-1.259, 6.541, 0.257], [-1.259, 2.18, 0.257], [-5.036, 4.361, 0.257], [-6.294, 6.541, 0.257], [-6.294, 2.18, 0.257], [-2.518, 4.361, 1.799], [-3.777, 6.541, 1.799], [-3.777, 2.18, 1.799], [-7.553, 4.361, 1.799], [-1.259, 6.541, 1.799], [-1.259, 2.18, 1.799], [-5.036, 4.361, 1.799], [-6.294, 6.541, 1.799], [-6.294, 2.18, 1.799], [-1.259, 5.088, 2.313], [-1.259, 0.727, 2.313], [-2.518, 2.907, 2.313], [-6.294, 5.088, 2.313], [-6.294, 0.727, 2.313], [-7.553, 2.907, 2.313], [-3.777, 5.088, 2.313], [-3.777, 0.727, 2.313], [-5.036, 2.907, 2.313], [-1.259, 5.085, 3.852], [-1.259, 0.726, 3.852], [-2.518, 2.904, 3.856], [-6.295, 5.085, 3.853], [-6.295, 0.721, 3.853], [-7.554, 2.905, 3.855], [-3.776, 5.087, 3.85], [-3.777, 0.726, 3.853], [-5.035, 2.906, 3.853], [-5.038, 1.452, 4.365], [-6.294, 3.631, 4.365], [-5.035, 5.812, 4.368], [-1.26, 3.632, 4.366], [-7.553, 1.45, 4.366], [-2.518, 1.449, 4.368], [-3.777, 3.634, 4.366], [-7.554, 5.81, 4.369], [-2.518, 5.813, 4.366], [-1.26, 3.631, 5.906], [-7.556, 1.453, 5.905], [-5.037, 1.451, 5.906], [-6.297, 3.632, 5.905], [-5.036, 5.814, 5.908], [-3.778, 3.634, 5.906], [-2.522, 1.452, 5.907], [-7.554, 5.811, 5.91], [-2.519, 5.814, 5.906], [-1.262, 2.177, 6.42], [-3.779, 2.18, 6.418], [-5.038, 4.36, 6.419], [-7.555, 4.356, 6.424], [-8.814, 6.541, 6.421], [-6.294, 6.54, 6.423], [-6.297, 2.178, 6.418], [-3.777, 6.541, 6.422], [-2.518, 4.36, 6.42], [-1.263, 2.177, 7.966], [-5.035, 4.361, 7.966], [-7.554, 4.36, 7.968], [-5.034, -0.001, 7.968], [-3.78, 2.177, 7.966], [-7.554, -0.0, 7.968], [-3.778, 6.538, 7.969], [-6.296, 2.178, 7.966], [-2.52, 4.353, 7.968], [-6.295, 5.088, 8.452], [-1.264, 5.085, 8.452], [-1.261, 0.725, 8.451], [-3.776, 0.725, 8.457], [-5.038, 2.906, 8.455], [-3.776, 5.085, 8.455], [-7.557, 2.904, 8.449], [-6.293, 0.725, 8.451], [-2.52, 2.9, 8.453], [-6.288, 5.09, 9.553], [-1.269, 5.088, 9.554], [-3.777, 0.731, 9.558], [-1.263, 0.728, 9.555], [-5.036, 2.903, 9.556], [-3.774, 5.085, 9.556], [-6.29, 0.728, 9.552], [-7.555, 2.897, 9.551], [-2.523, 2.896, 9.555], [-1.431, 0.32, 12.273], [-2.056, 3.592, 12.268], [-6.372, 4.343, 12.547], [-5.742, 1.087, 12.542], [-3.973, 4.881, 13.296], [-3.344, 1.61, 13.295], [-7.834, 2.293, 13.587], [-8.464, 5.564, 13.577], [-5.389, 2.86, 14.162], [-6.02, 6.13, 14.146], [-1.691, 0.271, 14.606], [-2.322, 3.539, 14.601], [-7.113, 0.754, 15.43], [-7.745, 4.031, 15.43], [-4.192, 1.408, 15.8], [-4.826, 4.682, 15.803], [-1.74, 1.967, 16.5], [-2.372, 5.234, 16.498], [-6.81, 5.942, 16.804], [-6.18, 2.67, 16.799], [-3.134, -0.046, 17.458], [-3.763, 3.222, 17.457], [-7.66, 0.623, 17.78], [-8.289, 3.896, 17.782], [-5.584, 1.107, 18.703], [-6.21, 4.374, 18.714], [-2.571, 1.772, 19.042], [-3.206, 5.043, 19.035], [-7.707, 2.324, 19.692], [-8.33, 5.602, 19.696], [-3.968, -0.23, 20.015], [-4.59, 3.023, 20.013], [-1.51, 0.312, 20.689], [-2.146, 3.596, 20.679]]}}], "notes_on_the_results": {"notes": ["at hole barriers under 0.59 eV the Fermi level is inside r²SCAN's own valence band, whose holes may hold the barrier up", "the search could add or remove atoms at the chemical potentials given, as if from a reservoir, and the interface energy includes what that gained; had the two crystals been their only source, with pure elements left over, the same cells would give 0.65 J/m², or less if those elements reacted in turn"]}, "run_times": ["structure search with the learned potential PET-MAD, 4 runs (244 to 263 atoms): 1,738 to 2,840 s each on 16 vCPUs (AMD EPYC).", "r²SCAN relaxation in our DFT code, 2 runs (245 to 263 atoms): 220 to 274 s each on 16 vCPUs (AMD EPYC, Intel Xeon).", "r²SCAN single point in our DFT code, 2 runs (245 to 263 atoms): 474 to 476 s each on 16 vCPUs (AMD EPYC)."]}